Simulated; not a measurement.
{"formula": "CsCaInCl6", "space_group": "P312", "property": "relaxed structure and formation energy", "method": {"name": "r²SCAN+rVV10", "program": "dft"}, "notes": ["A learned potential took the relaxation's first steps, and DFT finished it. No distortion of lower symmetry was looked for, except any that an order of spins or orbitals brings, so the crystal may be unstable against one.", "The hull is built from a list of measured and predicted phases of these elements, in the same method. Most of those were relaxed by a learned potential and then loosely by DFT, which in a few left the potential's cell as it was.", "The formation energy is relative to bcc Cs, fcc Ca, fcc In and Cl₂ molecules.", "Our list of phases has no other structure of this formula, so none was compared.", "The gap of a halide in r²SCAN+rVV10 is typically 25 to 35% too narrow, by our tests."], "structure": {"cell": {"a": 6.852, "c": 7.585}, "sites": [["Cs", "1a", 0, 0, 0], ["Ca", "1d", "1/3", "2/3", 0.5], ["In", "1f", "2/3", "1/3", 0.5], ["Cl", "6l", 0.3805, 0.0214, 0.6954]], "relaxed_in": "r²SCAN+rVV10", "before_relaxation": {"source": "a calculated one from the Alexandria database", "space_group": "P312", "cell": {"a": 6.992, "c": 7.723}, "sites": [["Cs", "1a", 0, 0, 0], ["Ca", "1d", "1/3", "2/3", 0.5], ["In", "1f", "2/3", "1/3", 0.5], ["Cl", "6l", 0.3849, 0.0211, 0.6937]]}}, "values": {"formation_energy_eV_per_atom": -2.118, "energy_above_hull_meV_per_atom": 41, "cohesive_energy_eV_per_atom": 3.62, "band_gap_eV": 4.51, "gap_is_direct": false, "least_direct_gap_eV": 4.54, "density_g_per_cm3": 2.69, "volume_Å3_per_atom": 34.27, "magnetic_order": "none", "dimensions_of_bonding": 3, "is_polar": false, "nearest_neighbours_Å": {"In–Cl": 2.53, "Ca–Cl": 2.72, "Cs–Cl": 3.43}, "neighbours": {"Cs": "6 Cl at 3.43 Å [CsCl₆ octahedron, angles 80 to 103°]", "Ca": "6 Cl at 2.72 Å [CaCl₆ octahedron, angles 79 to 96°]", "In": "6 Cl at 2.53 Å [InCl₆ octahedron, angles 86 to 96°]", "Cl": "1 In at 2.53 Å, 1 Ca at 2.72 Å and 1 Cs at 3.43 Å"}, "shortest_distances_of_other_pairs_Å": {"Ca–In": 3.96}, "lowest_mixture_of_other_formulas": [{"formula": "Cs3In2Cl9", "space_group": "R-3c", "share_of_atoms": 0.518, "formation_energy_eV_per_atom": -1.942, "structure_is_from": "the Materials Project"}, {"formula": "CaCl2", "space_group": "Pbca", "share_of_atoms": 0.333, "formation_energy_eV_per_atom": -2.808, "structure_is_by_analogy": true}, {"formula": "InCl3", "space_group": "C2/m", "share_of_atoms": 0.148, "formation_energy_eV_per_atom": -1.461, "structure_is_by_analogy": true}], "energy_above_that_mixture_meV_per_atom": 41}, "notes_on_the_results": {"notes": ["Through its 6 Cl, Ca shares edges with 3 In. Through its 6 Cl, In shares edges with 3 Ca. That count leaves out Cs.", "The CaCl₂ in the mixture lies 10 meV per atom below a measured form, which is in space group Pnnm (COD 1011280).", "No moments survive from a start with parallel spins.", "The band gap is indirect, from a point near k = (0.33, 0.33, 0.17) to Γ. The least direct gap lies at Γ. Here k is in the reciprocal axes of the conventional cell."], "on_the_method": {"known_error": "On compounds with a large volume per atom in our tests, it missed measured formation enthalpies by 0.06 eV per atom and volumes by 1.7% on average. Its competing phases and elements may have used any of our builds. Put on one zero, their energies agreed within 0.13 meV per atom in nine of ten, but about one magnetic run in fifty ended in another state."}}, "run_times": {"relaxation_and_ground_state": ["The learned potential PET-MAD, first guess at the structure, which DFT may not use (9 atoms): 16 s on 4 vCPUs (AMD EPYC).", "r²SCAN+rVV10 single point, 2 runs (9 atoms): 19 s (150 k-points) and 20 s (48 k-points, spin-polarised) on 4 vCPUs (Intel Xeon).", "r²SCAN+rVV10 relaxation (9 atoms, 48 k-points, 7 steps): 31 s on 4 vCPUs (Intel Xeon).", "r²SCAN+rVV10 single point with band energies, 2 runs (9 atoms, 48 k-points): 19 s (bands at 25 k-points) and 21 s (bands at 34 k-points) on 4 vCPUs (Intel Xeon).", "Together these used 8.4 vCPU-minutes."]}}